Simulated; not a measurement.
{"material": "PtAl₂ on Ge(001)", "family": "metallic compounds on silicon and germanium", "design": {"semiconductor": "Ge", "face": "(001)", "contact": "PtAl2"}, "name": "PtAl₂ on Ge(001)", "semiconductor": "Ge", "semiconductor_face": "(001)", "contact": "PtAl2", "contact_structure": "relaxed from COD 9009032", "contact_space_group": "Fm-3m", "spin": "none, so any magnetic order is left out", "terminating_element": null, "segregated_element": null, "method": "Periodic cells of alternating semiconductor and contact, each with two interfaces and its own orientation of the contact, which takes the strain. The learned potential PET-MAD chose each cell's endings and arrangement. Our DFT code then relaxed all but the semiconductor's middle in r²SCAN (PAW, 480 eV). A barrier joins r²SCAN's Fermi level to the bulk's HSE06 band edges through the electrostatic potential in that middle, with spin–orbit coupling in the valence edge. It and the interface energy are means of the cell's two interfaces. The interface energy is against the bulk semiconductor and the strained contact, whose strain energy is the learned potential's, at the chemical potentials given, which are in the middle of any range that is left free, and against the pure element for any added atoms. That with no reservoir has each cell at the potentials that favour it least, of those that the two crystals allow. A relaxation has settled once its forces are under 0.12 eV/Å and the next step promises under 0.03 eV, or once they are under 0.35 eV/Å and two steps have gained under 0.03 eV.", "check_against_measurements": {"summary": "This method failed its comparison with measurements on such contacts. Against published barriers of 12 compound contacts on Si and Ge, half of them sputtered nitrides and most with one reading, it was 0.30 eV off (root mean square). The difference between two contacts was 0.36 eV off, which is worse than the 0.26 eV of predicting none, and had the right sign in only 7 of 18 pairs that differ by 0.2 eV or more. Three of the nitrides, including the worst miss, had an amorphous layer at the interface, which the calculation lacks, but it fails without them too. SiGe and interface energies are unchecked. So these values are this method's, and aren't known to be a real contact's.", "properties": {}}, "known_limit": "In the comparison with measurements, six of the seven contacts on Ge whose electron barriers were calculated under 0.35 eV measure 0.49 to 0.60 eV. So a low calculated electron barrier on Ge, or a high one for holes, is probably not a real contact's.", "notes": ["every interface is clean and at 0 K; the search lets the outer 3 to 4 Å of each crystal mix, which for a reactive metal can take up most or all of the contact, as that may be only 11 Å thick", "the search is short and can miss the lowest arrangement, and the barriers have no image lowering or band bending", "the k-mesh is shifted to leave out the zone's centre, so states at a band's very edge aren't sampled; a negative barrier means that the Fermi level lies in the band, and its size is rough", "VASP supplied the band edges' small steps from the k-mesh to the true extrema, and the spin–orbit shift"], "caution": "Some of these results are doubtful; see the notes after them.", "electron_barrier_eV": 0.63, "hole_barrier_eV": 0.02, "hse06_band_gap_eV": 0.65, "interface_energy_J_per_m2": 0.96, "interface_energy_with_no_reservoir_J_per_m2": 1.33, "values_are": "means over the cells", "cells_without_a_result": 0, "barrier_standard_error_eV": 0.07, "barrier_standard_error_is": "from the 0.14 eV by which such a contact's cells usually scatter", "chemical_potentials_against_the_elements_eV": {"Ge": 0.0, "Pt": -1.45, "Al": -0.73}, "cells": [{"contact_face": "(100)", "contact_strains_percent": [-3.9, -3.9], "area_angstrom2": 64.4, "formula": "Al34Ge64Pt20", "electron_barrier_eV": 0.55, "hole_barrier_eV": 0.1, "interface_energy_J_per_m2": 0.74, "k_mesh": [4, 4, 1], "largest_force_eV_per_angstrom": 0.044, "relaxation_settled": true, "thickest_mixed_layer_angstrom": 0.0, "contact_atoms": 54, "contact_atoms_over_3.6_angstrom_from_the_semiconductors": 36, "structure_from_the_learned_potential": {"lattice_angstrom": [[8.027, 0.0, 0.0], [0.0, 8.027, 0.0], [-0.023, -2.014, 36.997]], "species": ["Pt", "Pt", "Pt", "Pt", "Al", "Al", "Al", "Al", "Al", "Al", "Al", "Al", "Pt", "Pt", "Pt", "Pt", "Al", "Ge", "Ge", "Ge", "Ge", "Ge", "Ge", "Ge", "Ge", "Ge", "Ge", "Ge", "Ge", "Ge", "Ge", "Ge", "Ge", "Ge", "Ge", "Ge", "Ge", "Ge", "Ge", "Ge", "Ge", "Ge", "Ge", "Ge", "Ge", "Ge", "Ge", "Ge", "Ge", "Ge", "Ge", "Ge", "Ge", "Ge", "Ge", "Ge", "Ge", "Ge", "Ge", "Ge", "Ge", "Ge", "Ge", "Ge", "Ge", "Ge", "Ge", "Ge", "Ge", "Ge", "Ge", "Ge", "Ge", "Ge", "Ge", "Ge", "Ge", "Ge", "Ge", "Ge", "Ge", "Al", "Pt", "Pt", "Pt", "Pt", "Al", "Al", "Al", "Al", "Al", "Al", "Al", "Al", "Pt", "Pt", "Pt", "Pt", "Al", "Al", "Al", "Al", "Al", "Al", "Al", "Al", "Pt", "Pt", "Pt", "Pt", "Al", "Al", "Al", "Al", "Al", "Al", "Al", "Al"], "cartesian_positions_angstrom": [[6.03, 6.023, -16.108], [6.03, 2.024, -16.108], [2.016, 6.039, -16.077], [2.017, 2.008, -16.076], [4.04, 6.046, -14.531], [4.04, 2.003, -14.531], [8.018, 2.002, -14.53], [8.018, 6.046, -14.529], [2.016, 0.011, -14.526], [2.017, 4.025, -14.509], [6.031, 4.025, -14.517], [6.03, 0.011, -14.536], [4.026, 4.024, -13.051], [8.038, 4.024, -13.05], [8.035, 8.037, -12.966], [4.025, 8.038, -12.967], [2.019, 8.033, -11.569], [8.005, 5.95, -11.49], [4.051, 5.948, -11.489], [8.007, 2.098, -11.488], [4.051, 2.101, -11.488], [6.028, 1.994, -10.012], [6.028, 6.04, -10.011], [2.013, 5.924, -9.979], [2.013, 2.112, -9.977], [6.026, 4.017, -8.591], [2.016, 8.032, -8.57], [6.027, 8.031, -8.571], [2.012, 4.02, -8.438], [8.025, 0.003, -7.134], [4.028, 8.03, -7.133], [4.064, 4.018, -7.097], [7.985, 4.018, -7.096], [4.016, 6.031, -5.684], [4.017, 2.004, -5.684], [-0.0, 6.031, -5.684], [-0.0, 2.003, -5.685], [6.02, 2.007, -4.257], [6.02, 6.02, -4.257], [2.007, 2.007, -4.257], [2.007, 6.02, -4.257], [6.02, 4.013, -2.838], [6.02, 8.027, -2.838], [2.007, 4.013, -2.838], [2.007, 8.027, -2.838], [0.0, 0.0, -1.419], [0.0, 4.013, -1.419], [4.013, 0.0, -1.419], [4.013, 4.013, -1.419], [0.0, 2.007, 0.0], [0.0, 6.02, 0.0], [4.013, 2.007, 0.0], [4.013, 6.02, 0.0], [2.007, 6.02, 1.419], [2.007, 2.007, 1.419], [6.02, 6.02, 1.419], [6.02, 2.007, 1.419], [2.007, 8.027, 2.838], [2.007, 4.013, 2.838], [6.02, 8.027, 2.838], [6.02, 4.013, 2.838], [4.013, 4.013, 4.257], [4.013, 0.0, 4.257], [8.027, 4.013, 4.257], [8.027, 0.0, 4.257], [4.017, 6.02, 5.699], [4.054, 2.006, 5.676], [8.018, 6.02, 5.7], [7.977, 2.006, 5.676], [2.001, 2.005, 7.019], [6.016, 6.012, 7.135], [2.004, 6.016, 7.141], [6.015, 1.999, 7.168], [6.012, 4.025, 8.581], [6.012, 7.997, 8.58], [2.0, 0.093, 8.552], [1.999, 3.913, 8.556], [7.986, 0.079, 10.06], [4.036, 0.079, 10.061], [4.036, 3.927, 10.062], [7.987, 3.93, 10.062], [1.996, 6.02, 10.15], [4.004, 6.017, 11.54], [8.011, 6.018, 11.541], [8.015, 2.005, 11.623], [4.003, 2.004, 11.624], [1.994, 2.006, 13.077], [6.008, 2.006, 13.086], [1.994, 6.019, 13.099], [6.007, 6.02, 13.109], [7.996, 4.027, 13.101], [7.996, 8.01, 13.102], [4.019, 8.009, 13.103], [4.019, 4.025, 13.103], [1.994, 8.016, 14.652], [1.994, 4.021, 14.653], [6.007, 0.007, 14.685], [6.008, 4.004, 14.685], [6.008, 2.006, 16.246], [6.008, 6.02, 16.227], [1.994, 2.006, 16.209], [1.994, 6.02, 16.227], [8.02, 0.002, 16.226], [8.02, 4.011, 16.227], [3.995, 0.002, 16.226], [3.995, 4.011, 16.225], [3.998, 6.02, 17.786], [3.986, 2.007, 17.786], [8.016, 6.02, 17.786], [8.028, 2.006, 17.787], [3.995, 0.003, 19.343], [3.995, 4.012, 19.344], [8.02, 0.003, 19.344], [8.02, 4.012, 19.344], [6.007, 6.022, 19.341], [6.007, 2.009, 19.324], [1.994, 6.023, 19.342], [1.994, 2.009, 19.36]]}, "structure_relaxed_in_r2scan": {"lattice_angstrom": [[8.027, 0.0, 0.0], [0.0, 8.027, 0.0], [-0.022, -2.014, 36.991]], "species": ["Pt", "Pt", "Pt", "Pt", "Al", "Al", "Al", "Al", "Al", "Al", "Al", "Al", "Pt", "Pt", "Pt", "Pt", "Al", "Ge", "Ge", "Ge", "Ge", "Ge", "Ge", "Ge", "Ge", "Ge", "Ge", "Ge", "Ge", "Ge", "Ge", "Ge", "Ge", "Ge", "Ge", "Ge", "Ge", "Ge", "Ge", "Ge", "Ge", "Ge", "Ge", "Ge", "Ge", "Ge", "Ge", "Ge", "Ge", "Ge", "Ge", "Ge", "Ge", "Ge", "Ge", "Ge", "Ge", "Ge", "Ge", "Ge", "Ge", "Ge", "Ge", "Ge", "Ge", "Ge", "Ge", "Ge", "Ge", "Ge", "Ge", "Ge", "Ge", "Ge", "Ge", "Ge", "Ge", "Ge", "Ge", "Ge", "Ge", "Al", "Pt", "Pt", "Pt", "Pt", "Al", "Al", "Al", "Al", "Al", "Al", "Al", "Al", "Pt", "Pt", "Pt", "Pt", "Al", "Al", "Al", "Al", "Al", "Al", "Al", "Al", "Pt", "Pt", "Pt", "Pt", "Al", "Al", "Al", "Al", "Al", "Al", "Al", "Al"], "cartesian_positions_angstrom": [[6.029, 6.024, -16.131], [6.029, 2.019, -16.131], [2.016, 6.04, -16.055], [2.016, 2.002, -16.055], [4.054, 6.046, -14.519], [4.054, 1.995, -14.519], [8.004, 1.995, -14.519], [8.004, 6.046, -14.519], [2.015, 0.008, -14.484], [2.015, 4.021, -14.496], [6.029, 4.021, -14.555], [6.029, 0.008, -14.549], [4.038, 4.02, -13.074], [8.018, 4.02, -13.074], [7.997, 8.034, -12.992], [4.061, 8.034, -12.992], [2.016, 8.034, -11.645], [8.001, 5.956, -11.496], [4.047, 5.955, -11.496], [8.002, 2.087, -11.496], [4.047, 2.088, -11.496], [6.024, 1.996, -10.01], [6.024, 6.036, -10.01], [2.01, 5.92, -9.992], [2.01, 2.116, -9.99], [6.023, 4.016, -8.585], [2.009, 8.03, -8.571], [6.023, 8.03, -8.573], [2.01, 4.018, -8.442], [8.017, 0.002, -7.135], [4.028, 8.029, -7.135], [4.059, 4.015, -7.098], [7.986, 4.015, -7.097], [4.014, 6.031, -5.688], [4.014, 2.0, -5.688], [0.0, 6.031, -5.688], [0.0, 2.0, -5.687], [6.02, 2.007, -4.257], [6.02, 6.02, -4.257], [2.007, 2.007, -4.257], [2.007, 6.02, -4.257], [6.02, 4.013, -2.838], [6.02, 8.027, -2.838], [2.007, 4.013, -2.838], [2.007, 8.027, -2.838], [0.0, 0.0, -1.419], [0.0, 4.013, -1.419], [4.013, 0.0, -1.419], [4.013, 4.013, -1.419], [0.0, 2.007, 0.0], [0.0, 6.02, 0.0], [4.013, 2.007, 0.0], [4.013, 6.02, 0.0], [2.007, 6.02, 1.419], [2.007, 2.007, 1.419], [6.02, 6.02, 1.419], [6.02, 2.007, 1.419], [2.007, 8.027, 2.838], [2.007, 4.013, 2.838], [6.02, 8.027, 2.838], [6.02, 4.013, 2.838], [4.013, 4.013, 4.257], [4.013, 0.0, 4.257], [8.027, 4.013, 4.257], [8.027, 0.0, 4.257], [4.022, 6.02, 5.698], [4.053, 2.007, 5.676], [8.013, 6.02, 5.698], [7.981, 2.007, 5.676], [2.003, 2.006, 7.02], [6.017, 6.018, 7.137], [2.004, 6.019, 7.138], [6.016, 2.004, 7.161], [6.015, 4.028, 8.582], [6.014, 8.008, 8.581], [2.002, 0.099, 8.563], [2.002, 3.913, 8.564], [7.99, 0.07, 10.068], [4.038, 0.07, 10.069], [4.037, 3.941, 10.068], [7.991, 3.941, 10.068], [1.996, 6.02, 10.224], [4.044, 6.019, 11.566], [7.976, 6.019, 11.566], [7.999, 2.006, 11.646], [4.021, 2.006, 11.646], [1.996, 2.006, 13.067], [6.009, 2.006, 13.127], [1.995, 6.019, 13.058], [6.009, 6.019, 13.124], [7.983, 4.03, 13.092], [7.983, 8.008, 13.092], [4.033, 8.008, 13.092], [4.033, 4.03, 13.092], [1.995, 8.015, 14.628], [1.994, 4.024, 14.629], [6.008, 0.005, 14.705], [6.008, 4.008, 14.706], [6.008, 2.006, 16.247], [6.008, 6.02, 16.23], [1.994, 2.006, 16.185], [1.994, 6.02, 16.194], [8.026, 0.002, 16.209], [8.026, 4.011, 16.209], [3.989, 0.002, 16.209], [3.989, 4.011, 16.208], [3.972, 6.02, 17.782], [3.965, 2.007, 17.783], [8.042, 6.02, 17.782], [8.05, 2.007, 17.783], [3.989, 0.003, 19.356], [3.989, 4.012, 19.356], [8.025, 0.003, 19.356], [8.025, 4.012, 19.356], [6.007, 6.02, 19.334], [6.007, 2.007, 19.319], [1.994, 6.02, 19.37], [1.994, 2.007, 19.38]]}}, {"contact_face": "(110)", "contact_strains_percent": [2.0, -3.9], "area_angstrom2": 96.6, "formula": "Al56Ge108Pt30", "electron_barrier_eV": 0.58, "hole_barrier_eV": 0.08, "interface_energy_J_per_m2": 0.96, "k_mesh": [4, 2, 1], "largest_force_eV_per_angstrom": 0.063, "relaxation_settled": true, "thickest_mixed_layer_angstrom": 0.0, "contact_atoms": 86, "contact_atoms_over_3.6_angstrom_from_the_semiconductors": 60, "structure_from_the_learned_potential": {"lattice_angstrom": [[8.027, 0.0, 0.0], [0.0, 12.04, 0.0], [-2.037, 1.941, 40.863]], "species": ["Al", "Al", "Pt", "Pt", "Al", "Al", "Al", "Al", "Al", "Al", "Pt", "Pt", "Al", "Al", "Al", "Al", "Al", "Al", "Pt", "Al", "Al", "Pt", "Pt", "Pt", "Pt", "Ge", "Ge", "Ge", "Ge", "Ge", "Ge", "Ge", "Ge", "Ge", "Ge", "Ge", "Ge", "Ge", "Ge", "Ge", "Ge", "Ge", "Ge", "Ge", "Ge", "Ge", "Ge", "Ge", "Ge", "Ge", "Ge", "Ge", "Ge", "Ge", "Ge", "Ge", "Ge", "Ge", "Ge", "Ge", "Ge", "Ge", "Ge", "Ge", "Ge", "Ge", "Ge", "Ge", "Ge", "Ge", "Ge", "Ge", "Ge", "Ge", "Ge", "Ge", "Ge", "Ge", "Ge", "Ge", "Ge", "Ge", "Ge", "Ge", "Ge", "Ge", "Ge", "Ge", "Ge", "Ge", "Ge", "Ge", "Ge", "Ge", "Ge", "Ge", "Ge", "Ge", "Ge", "Ge", "Ge", "Ge", "Ge", "Ge", "Ge", "Ge", "Ge", "Ge", "Ge", "Ge", "Ge", "Ge", "Ge", "Ge", "Ge", "Ge", "Ge", "Ge", "Ge", "Ge", "Ge", "Ge", "Ge", "Ge", "Ge", "Ge", "Ge", "Ge", "Ge", "Ge", "Ge", "Ge", "Ge", "Pt", "Pt", "Pt", "Pt", "Al", "Pt", "Al", "Al", "Al", "Al", "Al", "Al", "Al", "Pt", "Pt", "Al", "Al", "Al", "Al", "Al", "Al", "Pt", "Pt", "Al", "Al", "Al", "Al", "Al", "Al", "Al", "Al", "Al", "Al", "Pt", "Pt", "Pt", "Pt", "Al", "Al", "Al", "Al", "Al", "Al", "Al", "Al", "Pt", "Pt", "Pt", "Pt", "Al", "Al", "Al", "Al", "Al", "Al", "Al", "Al", "Pt", "Pt", "Pt", "Pt"], "cartesian_positions_angstrom": [[4.04, 10.422, -15.584], [4.038, 4.576, -15.537], [6.116, 6.074, -15.531], [1.958, 6.074, -15.532], [8.052, 7.732, -15.549], [8.053, 10.613, -15.51], [4.037, 7.543, -15.497], [4.038, 1.73, -15.451], [8.051, 1.55, -15.443], [8.051, 4.428, -15.482], [2.108, 12.048, -15.346], [5.969, 12.047, -15.345], [2.285, 10.31, -13.465], [6.055, 4.626, -13.487], [5.793, 10.311, -13.457], [2.019, 4.63, -13.483], [1.983, 1.67, -13.432], [6.095, 1.673, -13.433], [8.053, 9.29, -13.366], [6.341, 7.446, -13.402], [1.737, 7.444, -13.4], [4.037, 3.245, -13.294], [8.052, 3.138, -13.185], [4.039, 8.454, -13.131], [4.04, 0.224, -13.02], [8.038, 5.727, -11.833], [4.015, 6.126, -11.827], [8.038, 10.798, -11.344], [4.028, 10.343, -11.335], [8.034, 1.402, -11.266], [4.023, 1.872, -11.171], [6.033, 5.972, -10.215], [2.008, 5.979, -10.207], [1.987, 10.186, -9.925], [6.064, 10.183, -9.923], [1.971, 1.912, -9.82], [6.07, 1.911, -9.816], [6.053, 8.011, -8.709], [1.984, 8.017, -8.705], [1.994, 4.05, -8.607], [6.043, 4.049, -8.607], [2.037, 12.032, -8.338], [6.003, 12.03, -8.336], [4.018, 8.01, -7.239], [8.03, 8.017, -7.197], [4.018, 4.029, -7.168], [8.031, 4.054, -7.14], [8.033, 12.037, -6.992], [4.019, 12.034, -6.951], [4.014, 2.056, -5.66], [4.014, 6.033, -5.725], [4.014, 9.965, -5.677], [0.001, 2.051, -5.671], [0.001, 6.044, -5.7], [0.0, 9.989, -5.675], [6.02, 10.033, -4.257], [6.02, 2.007, -4.257], [6.02, 6.02, -4.257], [2.007, 10.033, -4.257], [2.007, 2.007, -4.257], [2.007, 6.02, -4.257], [6.02, 12.04, -2.838], [6.02, 4.013, -2.838], [6.02, 8.027, -2.838], [2.007, 12.04, -2.838], [2.007, 4.013, -2.838], [2.007, 8.027, -2.838], [0.0, 8.027, -1.419], [0.0, 0.0, -1.419], [0.0, 4.013, -1.419], [4.013, 8.027, -1.419], [4.013, 0.0, -1.419], [4.013, 4.013, -1.419], [0.0, 10.033, 0.0], [0.0, 2.007, 0.0], [0.0, 6.02, 0.0], [4.013, 10.033, 0.0], [4.013, 2.007, 0.0], [4.013, 6.02, 0.0], [2.007, 6.02, 1.419], [2.007, 10.033, 1.419], [2.007, 2.007, 1.419], [6.02, 6.02, 1.419], [6.02, 10.033, 1.419], [6.02, 2.007, 1.419], [2.007, 8.027, 2.838], [2.007, 12.04, 2.838], [2.007, 4.013, 2.838], [6.02, 8.027, 2.838], [6.02, 12.04, 2.838], [6.02, 4.013, 2.838], [4.013, 4.013, 4.257], [4.013, 8.027, 4.257], [4.013, 0.0, 4.257], [8.027, 4.013, 4.257], [8.027, 8.027, 4.257], [8.027, 0.0, 4.257], [4.005, 6.002, 5.666], [4.01, 10.058, 5.678], [4.017, 1.999, 5.71], [8.027, 6.002, 5.666], [8.022, 10.057, 5.678], [8.016, 1.999, 5.711], [6.015, 5.966, 7.07], [2.002, 5.972, 7.088], [2.001, 10.088, 7.098], [6.014, 10.109, 7.101], [2.002, 1.978, 7.141], [6.015, 1.989, 7.176], [6.013, 8.029, 8.362], [2.001, 8.031, 8.405], [1.999, 3.976, 8.568], [6.011, 4.006, 8.597], [1.999, 0.006, 8.636], [6.013, 0.01, 8.681], [7.995, 8.035, 9.752], [4.03, 8.032, 9.754], [0.009, 3.984, 10.031], [3.986, 3.981, 10.034], [3.977, 0.006, 10.143], [0.019, 0.011, 10.144], [0.033, 6.118, 11.24], [3.963, 6.116, 11.245], [0.025, 9.875, 11.347], [3.972, 9.872, 11.349], [3.999, 2.051, 11.634], [8.017, 2.058, 11.634], [6.012, 6.157, 12.595], [1.995, 6.627, 12.687], [6.012, 9.724, 12.76], [1.997, 9.267, 12.769], [1.99, 2.306, 13.243], [6.005, 1.92, 13.252], [6.017, 7.802, 14.448], [6.014, 11.615, 14.558], [2.004, 4.887, 14.606], [6.018, 4.764, 14.71], [3.708, 0.584, 14.818], [2.003, 10.772, 14.792], [0.294, 0.583, 14.819], [3.965, 6.35, 14.858], [0.044, 6.35, 14.859], [7.768, 9.759, 14.896], [3.99, 3.397, 14.914], [4.265, 9.76, 14.898], [0.016, 3.4, 14.918], [4.088, 8.014, 16.774], [7.943, 8.014, 16.774], [6.015, 6.288, 16.872], [2.004, 6.473, 16.865], [2.004, 3.6, 16.907], [6.017, 0.481, 16.922], [2.002, 9.449, 16.934], [2.002, 0.287, 16.971], [0.072, 1.949, 16.96], [3.934, 1.947, 16.96], [6.015, 3.447, 16.961], [6.017, 9.642, 17.016], [4.024, 9.429, 18.992], [3.994, 3.427, 19.054], [8.008, 9.429, 18.991], [8.039, 3.428, 19.054], [8.008, 6.563, 18.953], [8.048, 0.516, 19.072], [4.024, 6.564, 18.954], [3.983, 0.516, 19.071], [2.003, 5.026, 18.995], [2.002, 10.937, 19.054], [6.016, 4.966, 19.026], [6.015, 11.051, 19.054], [2.003, 6.446, 21.127], [2.002, 0.383, 21.156], [6.016, 6.386, 21.143], [6.016, 0.468, 21.147], [6.015, 3.52, 21.16], [6.015, 9.584, 21.131], [2.002, 3.581, 21.143], [2.002, 9.498, 21.143], [8.05, 1.988, 21.193], [7.993, 7.977, 21.099], [3.98, 1.988, 21.194], [4.037, 7.977, 21.1], [8.036, 3.404, 23.332], [7.997, 9.451, 23.215], [3.994, 3.403, 23.333], [4.034, 9.451, 23.216], [3.993, 0.538, 23.297], [4.024, 6.539, 23.233], [8.038, 0.537, 23.296], [8.006, 6.539, 23.233], [6.015, 11.067, 23.239], [6.014, 4.94, 23.296], [2.002, 10.954, 23.24], [2.002, 4.999, 23.263]]}, "structure_relaxed_in_r2scan": {"lattice_angstrom": [[8.027, 0.0, 0.0], [0.0, 12.04, 0.0], [-2.033, 1.924, 40.859]], "species": ["Al", "Al", "Pt", "Pt", "Al", "Al", "Al", "Al", "Al", "Al", "Pt", "Pt", "Al", "Al", "Al", "Al", "Al", "Al", "Pt", "Al", "Al", "Pt", "Pt", "Pt", "Pt", "Ge", "Ge", "Ge", "Ge", "Ge", "Ge", "Ge", "Ge", "Ge", "Ge", "Ge", "Ge", "Ge", "Ge", "Ge", "Ge", "Ge", "Ge", "Ge", "Ge", "Ge", "Ge", "Ge", "Ge", "Ge", "Ge", "Ge", "Ge", "Ge", "Ge", "Ge", "Ge", "Ge", "Ge", "Ge", "Ge", "Ge", "Ge", "Ge", "Ge", "Ge", "Ge", "Ge", "Ge", "Ge", "Ge", "Ge", "Ge", "Ge", "Ge", "Ge", "Ge", "Ge", "Ge", "Ge", "Ge", "Ge", "Ge", "Ge", "Ge", "Ge", "Ge", "Ge", "Ge", "Ge", "Ge", "Ge", "Ge", "Ge", "Ge", "Ge", "Ge", "Ge", "Ge", "Ge", "Ge", "Ge", "Ge", "Ge", "Ge", "Ge", "Ge", "Ge", "Ge", "Ge", "Ge", "Ge", "Ge", "Ge", "Ge", "Ge", "Ge", "Ge", "Ge", "Ge", "Ge", "Ge", "Ge", "Ge", "Ge", "Ge", "Ge", "Ge", "Ge", "Ge", "Ge", "Ge", "Ge", "Pt", "Pt", "Pt", "Pt", "Al", "Pt", "Al", "Al", "Al", "Al", "Al", "Al", "Al", "Pt", "Pt", "Al", "Al", "Al", "Al", "Al", "Al", "Pt", "Pt", "Al", "Al", "Al", "Al", "Al", "Al", "Al", "Al", "Al", "Al", "Pt", "Pt", "Pt", "Pt", "Al", "Al", "Al", "Al", "Al", "Al", "Al", "Al", "Pt", "Pt", "Pt", "Pt", "Al", "Al", "Al", "Al", "Al", "Al", "Al", "Al", "Pt", "Pt", "Pt", "Pt"], "cartesian_positions_angstrom": [[4.035, 10.397, -15.538], [4.034, 4.568, -15.532], [6.106, 6.065, -15.535], [1.963, 6.065, -15.535], [8.047, 7.712, -15.544], [8.048, 10.597, -15.52], [4.035, 7.53, -15.534], [4.035, 1.731, -15.449], [8.047, 1.559, -15.444], [8.048, 4.441, -15.483], [2.101, 12.05, -15.352], [5.968, 12.05, -15.35], [2.241, 10.332, -13.471], [6.059, 4.631, -13.477], [5.827, 10.333, -13.467], [2.008, 4.634, -13.474], [1.996, 1.659, -13.438], [6.072, 1.657, -13.433], [8.048, 9.242, -13.396], [6.292, 7.432, -13.422], [1.777, 7.433, -13.425], [4.033, 3.229, -13.313], [8.047, 3.106, -13.267], [4.034, 8.501, -13.177], [4.032, 0.168, -13.041], [8.037, 5.811, -11.774], [4.022, 6.132, -11.785], [8.037, 10.785, -11.362], [4.027, 10.311, -11.314], [8.036, 1.361, -11.294], [4.025, 1.837, -11.188], [6.028, 5.992, -10.142], [2.017, 5.994, -10.141], [1.972, 10.171, -9.914], [6.076, 10.17, -9.911], [1.969, 1.913, -9.834], [6.076, 1.912, -9.832], [6.052, 8.021, -8.666], [1.986, 8.023, -8.666], [1.993, 4.042, -8.594], [6.043, 4.041, -8.593], [2.029, 12.033, -8.352], [6.01, 12.032, -8.35], [4.018, 8.022, -7.22], [8.032, 8.023, -7.171], [4.017, 4.02, -7.161], [8.031, 4.047, -7.131], [8.033, 12.038, -6.993], [4.019, 12.036, -6.97], [4.014, 2.048, -5.663], [4.014, 6.034, -5.724], [4.014, 9.977, -5.676], [0.001, 2.046, -5.67], [0.001, 6.039, -5.697], [0.001, 9.996, -5.67], [6.02, 10.033, -4.257], [6.02, 2.007, -4.257], [6.02, 6.02, -4.257], [2.007, 10.033, -4.257], [2.007, 2.007, -4.257], [2.007, 6.02, -4.257], [6.02, 12.04, -2.838], [6.02, 4.013, -2.838], [6.02, 8.027, -2.838], [2.007, 12.04, -2.838], [2.007, 4.013, -2.838], [2.007, 8.027, -2.838], [0.0, 8.027, -1.419], [0.0, 0.0, -1.419], [0.0, 4.013, -1.419], [4.013, 8.027, -1.419], [4.013, 0.0, -1.419], [4.013, 4.013, -1.419], [0.0, 10.033, 0.0], [0.0, 2.007, 0.0], [0.0, 6.02, 0.0], [4.013, 10.033, 0.0], [4.013, 2.007, 0.0], [4.013, 6.02, 0.0], [2.007, 6.02, 1.419], [2.007, 10.033, 1.419], [2.007, 2.007, 1.419], [6.02, 6.02, 1.419], [6.02, 10.033, 1.419], [6.02, 2.007, 1.419], [2.007, 8.027, 2.838], [2.007, 12.04, 2.838], [2.007, 4.013, 2.838], [6.02, 8.027, 2.838], [6.02, 12.04, 2.838], [6.02, 4.013, 2.838], [4.013, 4.013, 4.257], [4.013, 8.027, 4.257], [4.013, 0.0, 4.257], [8.027, 4.013, 4.257], [8.027, 8.027, 4.257], [8.027, 0.0, 4.257], [4.008, 6.003, 5.668], [4.013, 10.054, 5.675], [4.02, 2.0, 5.707], [8.027, 6.003, 5.668], [8.023, 10.054, 5.675], [8.015, 2.0, 5.707], [6.017, 5.974, 7.075], [2.004, 5.976, 7.087], [2.004, 10.077, 7.09], [6.017, 10.095, 7.099], [2.004, 1.985, 7.133], [6.017, 1.991, 7.174], [6.016, 8.028, 8.384], [2.003, 8.028, 8.406], [2.003, 3.982, 8.559], [6.016, 4.014, 8.592], [2.003, 0.001, 8.604], [6.016, -0.001, 8.659], [8.007, 8.035, 9.767], [4.025, 8.035, 9.768], [0.014, 3.989, 10.022], [3.99, 3.989, 10.022], [3.98, 0.001, 10.101], [0.024, 0.002, 10.101], [0.043, 6.119, 11.257], [3.962, 6.119, 11.258], [0.041, 9.89, 11.339], [3.963, 9.89, 11.34], [4.011, 2.036, 11.57], [8.02, 2.036, 11.57], [6.016, 6.192, 12.613], [2.001, 6.666, 12.719], [6.015, 9.754, 12.742], [2.001, 9.279, 12.789], [2.001, 2.225, 13.202], [6.014, 1.896, 13.212], [6.016, 7.857, 14.468], [6.016, 11.57, 14.6], [2.003, 4.921, 14.69], [6.016, 4.796, 14.737], [3.756, 0.594, 14.849], [2.003, 10.823, 14.822], [0.249, 0.594, 14.849], [3.978, 6.368, 14.863], [0.028, 6.369, 14.86], [7.806, 9.738, 14.895], [3.99, 3.393, 14.9], [4.226, 9.737, 14.896], [0.016, 3.394, 14.901], [4.083, 8.019, 16.778], [7.95, 8.019, 16.777], [6.017, 6.297, 16.874], [2.003, 6.47, 16.869], [2.003, 3.59, 16.909], [6.016, 0.498, 16.958], [2.003, 9.472, 16.948], [2.003, 0.315, 16.97], [0.063, 1.964, 16.961], [3.944, 1.964, 16.962], [6.016, 3.46, 16.959], [6.016, 9.67, 16.967], [4.027, 9.424, 18.977], [4.002, 3.426, 19.061], [8.006, 9.424, 18.977], [8.03, 3.426, 19.06], [8.017, 6.565, 18.938], [8.052, 0.523, 19.068], [4.016, 6.565, 18.939], [3.98, 0.523, 19.069], [2.003, 5.011, 19.003], [2.003, 10.953, 19.065], [6.016, 4.974, 19.034], [6.016, 11.044, 19.059], [2.002, 6.434, 21.121], [2.003, 0.406, 21.158], [6.016, 6.399, 21.15], [6.016, 0.467, 21.161], [6.016, 3.523, 21.164], [6.016, 9.551, 21.127], [2.002, 3.558, 21.135], [2.002, 9.49, 21.125], [8.038, 1.989, 21.195], [8.007, 7.968, 21.09], [3.994, 1.989, 21.196], [4.024, 7.968, 21.091], [8.028, 3.391, 23.346], [7.992, 9.433, 23.217], [4.003, 3.391, 23.347], [4.039, 9.433, 23.218], [3.991, 0.532, 23.309], [4.016, 6.53, 23.224], [8.04, 0.532, 23.308], [8.014, 6.53, 23.223], [6.016, 11.043, 23.221], [6.015, 4.944, 23.283], [2.002, 10.951, 23.226], [2.002, 4.982, 23.251]]}}, {"contact_face": "(110)", "contact_strains_percent": [2.0, -3.9], "area_angstrom2": 96.6, "formula": "Al55Ge92Pt28", "electron_barrier_eV": 0.71, "hole_barrier_eV": -0.06, "interface_energy_J_per_m2": 1.05, "k_mesh": [6, 2, 1], "largest_force_eV_per_angstrom": 0.065, "relaxation_settled": true, "thickest_mixed_layer_angstrom": 0.0, "contact_atoms": 83, "contact_atoms_over_3.6_angstrom_from_the_semiconductors": 57, "structure_from_the_learned_potential": {"lattice_angstrom": [[4.013, 4.013, 0.0], [-12.04, 12.04, 0.0], [-6.545, 2.607, 36.788]], "species": ["Al", "Al", "Al", "Pt", "Al", "Pt", "Pt", "Al", "Al", "Al", "Pt", "Al", "Al", "Al", "Al", "Al", "Pt", "Pt", "Al", "Pt", "Al", "Pt", "Al", "Ge", "Ge", "Ge", "Ge", "Ge", "Ge", "Ge", "Ge", "Ge", "Ge", "Ge", "Ge", "Ge", "Ge", "Ge", "Ge", "Ge", "Ge", "Ge", "Ge", "Ge", "Ge", "Ge", "Ge", "Ge", "Ge", "Ge", "Ge", "Ge", "Ge", "Ge", "Ge", "Ge", "Ge", "Ge", "Ge", "Ge", "Ge", "Ge", "Ge", "Ge", "Ge", "Ge", "Ge", "Ge", "Ge", "Ge", "Ge", "Ge", "Ge", "Ge", "Ge", "Ge", "Ge", "Ge", "Ge", "Ge", "Ge", "Ge", "Ge", "Ge", "Ge", "Ge", "Ge", "Ge", "Ge", "Ge", "Ge", "Ge", "Ge", "Ge", "Ge", "Ge", "Ge", "Ge", "Ge", "Ge", "Ge", "Ge", "Ge", "Ge", "Ge", "Ge", "Ge", "Ge", "Ge", "Ge", "Ge", "Ge", "Ge", "Ge", "Ge", "Pt", "Al", "Al", "Al", "Pt", "Pt", "Al", "Pt", "Al", "Al", "Al", "Al", "Al", "Al", "Al", "Al", "Pt", "Pt", "Al", "Pt", "Al", "Al", "Al", "Pt", "Al", "Al", "Al", "Al", "Al", "Al", "Al", "Al", "Pt", "Pt", "Pt", "Pt", "Al", "Al", "Al", "Al", "Al", "Al", "Al", "Al", "Pt", "Pt", "Pt", "Pt", "Al", "Al", "Al", "Al", "Al", "Al", "Al", "Al", "Pt", "Pt", "Pt", "Pt"], "cartesian_positions_angstrom": [[1.927, 5.405, -14.172], [-6.16, 9.475, -14.053], [-4.129, 11.449, -14.038], [2.389, 2.903, -14.16], [-7.153, 14.466, -14.177], [-0.52, 5.972, -14.026], [-6.648, 11.973, -14.074], [-0.094, 3.394, -14.107], [-3.029, 6.448, -13.966], [-9.172, 12.447, -14.109], [-3.623, 8.949, -13.894], [-1.069, 8.53, -13.806], [-1.613, 4.708, -12.205], [-4.894, 7.687, -12.161], [1.308, 1.811, -12.146], [-7.753, 10.935, -12.093], [-7.259, 8.526, -11.96], [-1.144, 2.256, -12.035], [3.357, 3.809, -12.046], [-10.216, 11.36, -12.032], [-5.695, 12.9, -11.968], [-3.907, 5.467, -11.725], [0.189, 6.908, -11.736], [-3.699, 10.1, -11.468], [-5.922, 9.924, -10.227], [-5.722, 5.895, -10.038], [-1.923, 6.03, -10.016], [-6.941, 14.167, -9.916], [-9.514, 14.156, -9.883], [1.898, 6.051, -9.829], [-6.095, 12.011, -8.753], [-5.948, 7.978, -8.639], [-10.086, 12.088, -8.548], [-1.966, 7.994, -8.523], [-1.97, 4.078, -8.49], [2.005, 4.047, -8.442], [-4.03, 12.036, -7.264], [-8.027, 11.954, -7.164], [-4.001, 8.031, -7.119], [0.027, 8.041, -7.084], [0.0, 0.083, -7.04], [-0.001, 4.014, -7.047], [-8.03, 9.974, -5.715], [-8.023, 14.021, -5.723], [-4.016, 6.037, -5.676], [-4.015, 10.064, -5.727], [0.0, 2.043, -5.62], [0.009, 6.039, -5.664], [-2.007, 10.033, -4.257], [-6.02, 10.033, -4.257], [2.007, 6.02, -4.257], [-2.007, 6.02, -4.257], [-6.02, 14.047, -4.257], [2.007, 2.007, -4.257], [-6.02, 8.027, -2.838], [-6.02, 12.04, -2.838], [-2.007, 4.013, -2.838], [-2.007, 8.027, -2.838], [-10.033, 12.04, -2.838], [2.007, 4.013, -2.838], [0.0, 8.027, -1.419], [-4.013, 8.027, -1.419], [4.013, 4.013, -1.419], [0.0, 4.013, -1.419], [-4.013, 12.04, -1.419], [-8.027, 12.04, -1.419], [-4.013, 6.02, 0.0], [-4.013, 10.033, 0.0], [0.0, 2.007, 0.0], [0.0, 6.02, 0.0], [-8.027, 10.033, 0.0], [-8.027, 14.047, 0.0], [2.007, 6.02, 1.419], [-2.007, 6.02, 1.419], [-6.02, 14.047, 1.419], [2.007, 2.007, 1.419], [-2.007, 10.033, 1.419], [-6.02, 10.033, 1.419], [-2.007, 4.013, 2.838], [-2.007, 8.027, 2.838], [-10.033, 12.04, 2.838], [2.007, 4.013, 2.838], [-6.02, 8.027, 2.838], [-6.02, 12.04, 2.838], [4.013, 4.013, 4.257], [0.0, 4.013, 4.257], [-4.013, 12.04, 4.257], [-8.027, 12.04, 4.257], [0.0, 8.027, 4.257], [-4.013, 8.027, 4.257], [0.03, 2.005, 5.696], [-0.013, 6.018, 5.678], [-8.023, 10.028, 5.72], [-8.079, 14.035, 5.709], [-4.032, 6.035, 5.671], [-3.986, 10.033, 5.646], [-1.998, 2.046, 7.07], [-2.037, 6.073, 7.088], [-5.938, 10.029, 7.093], [-2.023, 10.041, 7.101], [-6.075, 13.983, 7.124], [-10.055, 13.984, 7.228], [1.969, 4.08, 8.516], [-2.115, 4.063, 8.492], [-6.006, 8.032, 8.521], [-1.967, 8.06, 8.547], [-5.988, 11.99, 8.604], [-10.039, 11.876, 8.69], [-0.121, 4.381, 9.845], [-3.991, 7.932, 9.912], [-7.942, 8.593, 9.966], [-7.94, 11.197, 10.028], [-8.161, 15.849, 10.114], [-4.018, 4.068, 10.096], [0.279, 2.101, 10.772], [-0.454, 6.062, 11.796], [-3.124, 6.202, 11.814], [-9.276, 12.505, 12.2], [-6.29, 9.459, 12.162], [2.358, 2.93, 12.173], [-6.823, 11.95, 12.201], [2.095, 5.579, 12.192], [-3.811, 8.926, 12.115], [-4.305, 11.405, 12.233], [-7.246, 14.432, 12.332], [-1.338, 8.402, 12.292], [0.001, 3.763, 12.559], [0.393, 7.051, 14.092], [-1.668, 5.15, 14.14], [-5.708, 12.987, 14.262], [-2.696, 10.008, 14.165], [-4.144, 5.577, 14.107], [-10.193, 11.52, 14.301], [3.34, 4.038, 14.296], [-7.221, 8.488, 14.264], [-7.701, 10.994, 14.353], [1.383, 1.986, 14.354], [-4.709, 8.03, 14.262], [-1.144, 2.588, 14.375], [1.886, 5.525, 16.414], [-1.126, 8.581, 16.244], [-4.172, 11.545, 16.411], [-7.143, 14.541, 16.447], [-3.124, 6.555, 16.265], [-6.17, 9.525, 16.374], [-9.176, 12.536, 16.441], [-0.095, 3.569, 16.426], [-3.647, 9.053, 16.347], [-6.669, 12.032, 16.448], [2.4, 3.015, 16.437], [-0.611, 6.076, 16.265], [-1.619, 5.055, 18.402], [-4.647, 8.049, 18.448], [-7.653, 11.054, 18.588], [1.389, 2.003, 18.541], [-2.615, 10.065, 18.431], [-5.652, 13.046, 18.572], [3.397, 4.03, 18.547], [0.384, 7.058, 18.41], [-7.155, 8.55, 18.517], [-10.156, 11.536, 18.596], [-1.118, 2.534, 18.504], [-4.123, 5.545, 18.382], [-1.121, 8.543, 20.497], [-4.112, 11.575, 20.659], [-7.123, 14.566, 20.748], [1.879, 5.528, 20.596], [-6.128, 9.577, 20.62], [-9.135, 12.528, 20.737], [-0.111, 3.534, 20.605], [-3.13, 6.545, 20.514], [-6.63, 12.059, 20.729], [2.399, 3.001, 20.65], [-0.62, 6.043, 20.526], [-3.619, 9.065, 20.53]]}, "structure_relaxed_in_r2scan": {"lattice_angstrom": [[4.013, 4.013, 0.0], [-12.04, 12.04, 0.0], [-6.553, 2.627, 36.685]], "species": ["Al", "Al", "Al", "Pt", "Al", "Pt", "Pt", "Al", "Al", "Al", "Pt", "Al", "Al", "Al", "Al", "Al", "Pt", "Pt", "Al", "Pt", "Al", "Pt", "Al", "Ge", "Ge", "Ge", "Ge", "Ge", "Ge", "Ge", "Ge", "Ge", "Ge", "Ge", "Ge", "Ge", "Ge", "Ge", "Ge", "Ge", "Ge", "Ge", "Ge", "Ge", "Ge", "Ge", "Ge", "Ge", "Ge", "Ge", "Ge", "Ge", "Ge", "Ge", "Ge", "Ge", "Ge", "Ge", "Ge", "Ge", "Ge", "Ge", "Ge", "Ge", "Ge", "Ge", "Ge", "Ge", "Ge", "Ge", "Ge", "Ge", "Ge", "Ge", "Ge", "Ge", "Ge", "Ge", "Ge", "Ge", "Ge", "Ge", "Ge", "Ge", "Ge", "Ge", "Ge", "Ge", "Ge", "Ge", "Ge", "Ge", "Ge", "Ge", "Ge", "Ge", "Ge", "Ge", "Ge", "Ge", "Ge", "Ge", "Ge", "Ge", "Ge", "Ge", "Ge", "Ge", "Ge", "Ge", "Ge", "Ge", "Ge", "Ge", "Ge", "Pt", "Al", "Al", "Al", "Pt", "Pt", "Al", "Pt", "Al", "Al", "Al", "Al", "Al", "Al", "Al", "Al", "Pt", "Pt", "Al", "Pt", "Al", "Al", "Al", "Pt", "Al", "Al", "Al", "Al", "Al", "Al", "Al", "Al", "Pt", "Pt", "Pt", "Pt", "Al", "Al", "Al", "Al", "Al", "Al", "Al", "Al", "Pt", "Pt", "Pt", "Pt", "Al", "Al", "Al", "Al", "Al", "Al", "Al", "Al", "Pt", "Pt", "Pt", "Pt"], "cartesian_positions_angstrom": [[1.922, 5.422, -14.16], [-6.15, 9.474, -14.006], [-4.14, 11.432, -13.97], [2.41, 2.938, -14.12], [-7.144, 14.48, -14.119], [-0.527, 5.971, -14.011], [-6.639, 11.989, -14.01], [-0.085, 3.41, -14.087], [-3.029, 6.452, -13.954], [-9.16, 12.479, -14.048], [-3.636, 8.93, -13.82], [-1.066, 8.507, -13.762], [-1.608, 4.721, -12.196], [-4.904, 7.674, -12.112], [1.304, 1.847, -12.146], [-7.735, 10.955, -12.053], [-7.258, 8.539, -11.898], [-1.148, 2.27, -12.029], [3.37, 3.837, -12.014], [-10.211, 11.404, -11.962], [-5.698, 12.944, -11.92], [-3.893, 5.466, -11.714], [0.21, 6.901, -11.756], [-3.715, 10.105, -11.446], [-5.912, 9.947, -10.19], [-5.721, 5.92, -10.032], [-1.86, 6.034, -10.008], [-6.944, 14.122, -9.863], [-9.491, 14.1, -9.871], [1.81, 6.036, -9.825], [-6.113, 12.004, -8.684], [-5.948, 7.986, -8.613], [-10.105, 12.051, -8.522], [-1.962, 7.996, -8.519], [-1.97, 4.071, -8.492], [1.977, 4.017, -8.454], [-4.021, 12.039, -7.24], [-8.055, 11.955, -7.133], [-3.996, 8.036, -7.11], [0.027, 8.047, -7.08], [-0.028, 0.079, -7.045], [-0.01, 3.998, -7.039], [-8.031, 9.975, -5.698], [-8.028, 14.028, -5.724], [-4.014, 6.037, -5.67], [-4.014, 10.059, -5.718], [-0.004, 2.034, -5.616], [0.007, 6.032, -5.67], [-2.007, 10.033, -4.257], [-6.02, 10.033, -4.257], [2.007, 6.02, -4.257], [-2.007, 6.02, -4.257], [-6.02, 14.047, -4.257], [2.007, 2.007, -4.257], [-6.02, 8.027, -2.838], [-6.02, 12.04, -2.838], [-2.007, 4.013, -2.838], [-2.007, 8.027, -2.838], [-10.033, 12.04, -2.838], [2.007, 4.013, -2.838], [0.0, 8.027, -1.419], [-4.013, 8.027, -1.419], [4.013, 4.013, -1.419], [0.0, 4.013, -1.419], [-4.013, 12.04, -1.419], [-8.027, 12.04, -1.419], [-4.013, 6.02, 0.0], [-4.013, 10.033, 0.0], [0.0, 2.007, 0.0], [0.0, 6.02, 0.0], [-8.027, 10.033, 0.0], [-8.027, 14.047, 0.0], [2.007, 6.02, 1.419], [-2.007, 6.02, 1.419], [-6.02, 14.047, 1.419], [2.007, 2.007, 1.419], [-2.007, 10.033, 1.419], [-6.02, 10.033, 1.419], [-2.007, 4.013, 2.838], [-2.007, 8.027, 2.838], [-10.033, 12.04, 2.838], [2.007, 4.013, 2.838], [-6.02, 8.027, 2.838], [-6.02, 12.04, 2.838], [4.013, 4.013, 4.257], [0.0, 4.013, 4.257], [-4.013, 12.04, 4.257], [-8.027, 12.04, 4.257], [0.0, 8.027, 4.257], [-4.013, 8.027, 4.257], [0.022, 2.004, 5.691], [-0.014, 6.014, 5.678], [-8.023, 10.027, 5.721], [-8.081, 14.036, 5.702], [-4.031, 6.037, 5.677], [-3.989, 10.029, 5.645], [-2.0, 2.027, 7.066], [-2.032, 6.056, 7.093], [-5.943, 10.011, 7.091], [-2.026, 10.028, 7.097], [-6.077, 13.975, 7.114], [-10.062, 13.996, 7.219], [1.959, 4.071, 8.53], [-2.11, 4.037, 8.492], [-6.03, 8.017, 8.525], [-1.957, 8.052, 8.561], [-6.016, 11.982, 8.581], [-10.038, 11.882, 8.65], [-0.128, 4.393, 9.851], [-4.005, 7.906, 9.904], [-7.985, 8.621, 9.947], [-7.962, 11.206, 9.998], [-8.153, 15.849, 10.092], [-3.995, 4.089, 10.101], [0.295, 2.093, 10.781], [-0.445, 6.065, 11.81], [-3.137, 6.206, 11.805], [-9.256, 12.529, 12.187], [-6.272, 9.476, 12.153], [2.363, 2.956, 12.213], [-6.816, 11.955, 12.182], [2.087, 5.588, 12.198], [-3.811, 8.926, 12.115], [-4.291, 11.407, 12.235], [-7.254, 14.456, 12.34], [-1.339, 8.378, 12.298], [0.016, 3.776, 12.545], [0.398, 7.07, 14.09], [-1.675, 5.175, 14.078], [-5.682, 12.99, 14.24], [-2.684, 10.01, 14.151], [-4.159, 5.575, 14.09], [-10.16, 11.529, 14.271], [3.365, 4.048, 14.312], [-7.196, 8.491, 14.233], [-7.683, 10.984, 14.336], [1.386, 1.993, 14.354], [-4.7, 8.018, 14.257], [-1.127, 2.607, 14.347], [1.895, 5.525, 16.379], [-1.13, 8.572, 16.211], [-4.169, 11.546, 16.368], [-7.134, 14.549, 16.412], [-3.116, 6.552, 16.217], [-6.164, 9.538, 16.338], [-9.172, 12.545, 16.423], [-0.072, 3.582, 16.41], [-3.649, 9.053, 16.312], [-6.667, 12.04, 16.416], [2.406, 3.018, 16.437], [-0.605, 6.074, 16.23], [-1.615, 5.06, 18.376], [-4.654, 8.044, 18.406], [-7.671, 11.044, 18.548], [1.381, 2.002, 18.53], [-2.599, 10.076, 18.38], [-5.654, 13.059, 18.535], [3.394, 4.043, 18.537], [0.4, 7.056, 18.368], [-7.157, 8.55, 18.466], [-10.168, 11.538, 18.562], [-1.116, 2.546, 18.464], [-4.111, 5.54, 18.338], [-1.119, 8.561, 20.462], [-4.132, 11.584, 20.602], [-7.129, 14.568, 20.721], [1.893, 5.538, 20.565], [-6.125, 9.583, 20.554], [-9.154, 12.531, 20.717], [-0.105, 3.547, 20.562], [-3.103, 6.56, 20.459], [-6.648, 12.063, 20.68], [2.399, 3.003, 20.634], [-0.597, 6.065, 20.5], [-3.62, 9.078, 20.467]]}}, {"contact_face": "(100)", "contact_strains_percent": [-3.9, -3.9], "area_angstrom2": 80.5, "formula": "Al41Ge75Pt25", "electron_barrier_eV": 0.71, "hole_barrier_eV": -0.05, "interface_energy_J_per_m2": 1.08, "k_mesh": [4, 4, 1], "largest_force_eV_per_angstrom": 0.111, "relaxation_settled": true, "thickest_mixed_layer_angstrom": 0.0, "contact_atoms": 66, "contact_atoms_over_3.6_angstrom_from_the_semiconductors": 40, "structure_from_the_learned_potential": {"lattice_angstrom": [[4.013, 8.027, 0.0], [-8.027, 4.013, 0.0], [-1.025, 3.409, 35.195]], "species": ["Pt", "Pt", "Pt", "Pt", "Pt", "Al", "Al", "Al", "Al", "Al", "Al", "Al", "Al", "Al", "Al", "Pt", "Pt", "Pt", "Pt", "Pt", "Al", "Ge", "Ge", "Ge", "Ge", "Ge", "Ge", "Ge", "Ge", "Ge", "Ge", "Ge", "Ge", "Ge", "Ge", "Ge", "Ge", "Ge", "Ge", "Ge", "Ge", "Ge", "Ge", "Ge", "Ge", "Ge", "Ge", "Ge", "Ge", "Ge", "Ge", "Ge", "Ge", "Ge", "Ge", "Ge", "Ge", "Ge", "Ge", "Ge", "Ge", "Ge", "Ge", "Ge", "Ge", "Ge", "Ge", "Ge", "Ge", "Ge", "Ge", "Ge", "Ge", "Ge", "Ge", "Ge", "Ge", "Ge", "Ge", "Ge", "Ge", "Ge", "Ge", "Ge", "Ge", "Ge", "Ge", "Ge", "Ge", "Ge", "Ge", "Ge", "Ge", "Ge", "Ge", "Ge", "Pt", "Pt", "Pt", "Pt", "Pt", "Al", "Al", "Al", "Al", "Al", "Al", "Al", "Al", "Al", "Al", "Pt", "Pt", "Pt", "Pt", "Pt", "Al", "Al", "Al", "Al", "Al", "Al", "Al", "Al", "Al", "Al", "Pt", "Pt", "Pt", "Pt", "Pt", "Al", "Al", "Al", "Al", "Al", "Al", "Al", "Al", "Al", "Al"], "cartesian_positions_angstrom": [[-3.424, 5.81, -14.111], [-6.691, 3.394, -13.944], [-0.156, 8.255, -13.959], [2.118, 4.971, -13.915], [-0.826, 2.651, -13.888], [-1.796, 6.984, -12.614], [-5.019, 4.618, -12.554], [-2.178, 4.236, -12.532], [-4.65, 7.376, -12.498], [-2.526, 1.43, -12.475], [-1.449, 9.807, -12.455], [0.957, 6.609, -12.391], [-4.243, 10.164, -12.316], [0.31, 1.017, -12.209], [0.648, 3.782, -12.073], [-3.847, 3.04, -11.046], [-2.957, 8.374, -10.959], [2.581, 7.842, -10.893], [-0.796, 5.52, -10.785], [-5.875, 6.111, -10.634], [-3.327, 5.812, -10.422], [1.477, 5.886, -9.714], [-2.178, 1.894, -9.642], [-1.68, 10.147, -9.64], [-1.808, 4.153, -8.711], [-6.053, 4.357, -8.714], [-5.957, 7.759, -8.686], [-2.034, 7.917, -8.565], [1.982, 7.887, -8.292], [-3.978, 4.119, -7.247], [0.101, 3.959, -7.133], [-4.038, 8.023, -7.125], [-7.946, 4.031, -7.08], [-0.091, 7.998, -7.034], [-0.011, 10.112, -5.735], [-4.004, 6.033, -5.686], [-3.998, 10.032, -5.69], [-0.007, 2.007, -5.659], [0.001, 5.958, -5.67], [2.007, 6.02, -4.257], [-2.007, 2.007, -4.257], [-2.007, 6.02, -4.257], [-2.007, 10.033, -4.257], [-6.02, 6.02, -4.257], [2.007, 8.027, -2.838], [-2.007, 4.013, -2.838], [-2.007, 8.027, -2.838], [-6.02, 4.013, -2.838], [-6.02, 8.027, -2.838], [-4.013, 8.027, -1.419], [0.0, 0.0, -1.419], [0.0, 4.013, -1.419], [0.0, 8.027, -1.419], [-4.013, 4.013, -1.419], [-4.013, 10.033, 0.0], [0.0, 2.007, 0.0], [0.0, 6.02, 0.0], [0.0, 10.033, 0.0], [-4.013, 6.02, 0.0], [-2.007, 6.02, 1.419], [-2.007, 10.033, 1.419], [-6.02, 6.02, 1.419], [2.007, 6.02, 1.419], [-2.007, 2.007, 1.419], [-2.007, 8.027, 2.838], [-6.02, 4.013, 2.838], [-6.02, 8.027, 2.838], [2.007, 8.027, 2.838], [-2.007, 4.013, 2.838], [0.0, 4.013, 4.257], [0.0, 8.027, 4.257], [-4.013, 4.013, 4.257], [-4.013, 8.027, 4.257], [0.0, 0.0, 4.257], [-0.022, 6.02, 5.673], [-0.003, 10.033, 5.676], [-3.997, 6.019, 5.674], [-3.988, 10.036, 5.707], [-0.031, 2.002, 5.707], [-6.005, 5.965, 7.073], [1.983, 6.07, 7.074], [-1.958, 9.922, 7.155], [-2.063, 2.113, 7.156], [-2.01, 6.017, 7.141], [-6.028, 8.022, 8.417], [-5.853, 3.928, 8.51], [1.824, 8.106, 8.513], [-2.084, 4.093, 8.69], [-1.942, 7.941, 8.69], [-4.02, 12.034, 9.56], [-4.084, 7.824, 9.97], [0.055, 4.204, 9.975], [0.042, 7.759, 10.281], [-4.073, 4.273, 10.28], [0.783, 2.024, 10.889], [-4.817, 10.003, 10.893], [0.811, 5.782, 11.748], [-4.845, 6.252, 11.746], [-1.499, 8.916, 11.949], [-2.536, 3.114, 11.946], [4.004, 8.02, 12.115], [-0.796, 4.437, 13.246], [-3.238, 7.594, 13.245], [1.998, 4.011, 13.214], [-3.622, 4.795, 13.4], [-0.41, 7.239, 13.403], [-0.011, 10.033, 13.506], [-2.835, 10.376, 13.516], [-1.197, 1.658, 13.511], [-6.385, 5.244, 13.524], [2.352, 6.789, 13.528], [-2.019, 6.015, 14.908], [-4.476, 9.109, 14.979], [0.448, 2.921, 14.976], [-5.226, 3.606, 15.022], [1.191, 8.437, 15.017], [2.013, 3.988, 16.639], [-0.431, 7.221, 16.522], [-2.861, 10.412, 16.519], [-1.19, 1.65, 16.517], [-3.6, 4.812, 16.537], [2.398, 6.802, 16.529], [-0.006, 10.039, 16.589], [-6.432, 5.236, 16.546], [-0.829, 4.446, 16.523], [-3.21, 7.579, 16.535], [3.98, 8.049, 18.082], [-2.404, 3.22, 18.119], [-4.794, 6.373, 18.142], [0.778, 5.619, 18.085], [-1.633, 8.83, 18.081], [2.367, 6.84, 19.633], [-0.022, 10.036, 19.657], [-6.453, 5.214, 19.672], [-0.798, 4.418, 19.67], [-3.178, 7.594, 19.669], [-1.272, 1.577, 19.706], [-3.55, 4.832, 19.73], [1.954, 3.975, 19.632], [-0.405, 7.238, 19.598], [-2.813, 10.458, 19.61]]}, "structure_relaxed_in_r2scan": {"lattice_angstrom": [[4.013, 8.027, 0.0], [-8.027, 4.013, 0.0], [-0.979, 3.422, 35.21]], "species": ["Pt", "Pt", "Pt", "Pt", "Pt", "Al", "Al", "Al", "Al", "Al", "Al", "Al", "Al", "Al", "Al", "Pt", "Pt", "Pt", "Pt", "Pt", "Al", "Ge", "Ge", "Ge", "Ge", "Ge", "Ge", "Ge", "Ge", "Ge", "Ge", "Ge", "Ge", "Ge", "Ge", "Ge", "Ge", "Ge", "Ge", "Ge", "Ge", "Ge", "Ge", "Ge", "Ge", "Ge", "Ge", "Ge", "Ge", "Ge", "Ge", "Ge", "Ge", "Ge", "Ge", "Ge", "Ge", "Ge", "Ge", "Ge", "Ge", "Ge", "Ge", "Ge", "Ge", "Ge", "Ge", "Ge", "Ge", "Ge", "Ge", "Ge", "Ge", "Ge", "Ge", "Ge", "Ge", "Ge", "Ge", "Ge", "Ge", "Ge", "Ge", "Ge", "Ge", "Ge", "Ge", "Ge", "Ge", "Ge", "Ge", "Ge", "Ge", "Ge", "Ge", "Ge", "Pt", "Pt", "Pt", "Pt", "Pt", "Al", "Al", "Al", "Al", "Al", "Al", "Al", "Al", "Al", "Al", "Pt", "Pt", "Pt", "Pt", "Pt", "Al", "Al", "Al", "Al", "Al", "Al", "Al", "Al", "Al", "Al", "Pt", "Pt", "Pt", "Pt", "Pt", "Al", "Al", "Al", "Al", "Al", "Al", "Al", "Al", "Al", "Al"], "cartesian_positions_angstrom": [[-3.454, 5.792, -14.089], [-6.75, 3.441, -13.922], [-0.19, 8.234, -13.967], [1.985, 4.894, -13.905], [-0.741, 2.677, -13.893], [-1.834, 6.978, -12.59], [-5.032, 4.586, -12.477], [-2.172, 4.224, -12.492], [-4.7, 7.352, -12.48], [-2.481, 1.395, -12.541], [-1.512, 9.796, -12.47], [0.901, 6.591, -12.356], [-4.322, 10.149, -12.351], [0.318, 1.028, -12.103], [0.607, 3.796, -11.932], [-3.818, 2.916, -11.138], [-3.017, 8.385, -10.979], [2.544, 7.819, -10.897], [-0.832, 5.573, -10.733], [-5.907, 6.15, -10.597], [-3.371, 5.777, -10.35], [1.453, 5.942, -9.64], [-2.092, 1.934, -9.671], [-1.619, 10.11, -9.662], [-1.82, 4.169, -8.651], [-6.048, 4.32, -8.752], [-5.993, 7.798, -8.658], [-2.022, 7.91, -8.588], [1.993, 7.963, -8.26], [-4.001, 4.097, -7.242], [0.091, 3.974, -7.095], [-4.037, 8.018, -7.138], [-7.91, 4.031, -7.082], [-0.1, 8.015, -7.023], [-0.014, 10.117, -5.722], [-4.004, 6.024, -5.693], [-3.991, 10.026, -5.692], [-0.007, 1.999, -5.655], [0.005, 5.976, -5.661], [2.007, 6.02, -4.257], [-2.007, 2.007, -4.257], [-2.007, 6.02, -4.257], [-2.007, 10.033, -4.257], [-6.02, 6.02, -4.257], [2.007, 8.027, -2.838], [-2.007, 4.013, -2.838], [-2.007, 8.027, -2.838], [-6.02, 4.013, -2.838], [-6.02, 8.027, -2.838], [-4.013, 8.027, -1.419], [0.0, 0.0, -1.419], [0.0, 4.013, -1.419], [0.0, 8.027, -1.419], [-4.013, 4.013, -1.419], [-4.013, 10.033, 0.0], [0.0, 2.007, 0.0], [0.0, 6.02, 0.0], [0.0, 10.033, 0.0], [-4.013, 6.02, 0.0], [-2.007, 6.02, 1.419], [-2.007, 10.033, 1.419], [-6.02, 6.02, 1.419], [2.007, 6.02, 1.419], [-2.007, 2.007, 1.419], [-2.007, 8.027, 2.838], [-6.02, 4.013, 2.838], [-6.02, 8.027, 2.838], [2.007, 8.027, 2.838], [-2.007, 4.013, 2.838], [0.0, 4.013, 4.257], [0.0, 8.027, 4.257], [-4.013, 4.013, 4.257], [-4.013, 8.027, 4.257], [0.0, 0.0, 4.257], [-0.023, 6.016, 5.667], [-0.003, 10.033, 5.669], [-4.002, 6.023, 5.667], [-3.993, 10.037, 5.709], [-0.029, 2.002, 5.709], [-6.003, 5.977, 7.072], [1.978, 6.064, 7.07], [-1.96, 9.924, 7.14], [-2.064, 2.115, 7.142], [-2.012, 6.02, 7.115], [-6.031, 8.03, 8.426], [-5.844, 3.934, 8.495], [1.805, 8.104, 8.496], [-2.088, 4.096, 8.675], [-1.95, 7.943, 8.674], [-4.027, 12.037, 9.517], [-4.073, 7.822, 9.964], [0.036, 4.216, 9.964], [0.023, 7.688, 10.243], [-4.071, 4.334, 10.244], [0.726, 2.015, 10.868], [-4.747, 10.017, 10.877], [0.837, 5.777, 11.779], [-4.865, 6.257, 11.777], [-1.579, 8.859, 11.916], [-2.461, 3.184, 11.903], [4.023, 8.021, 12.115], [-0.773, 4.466, 13.261], [-3.258, 7.561, 13.265], [1.997, 4.011, 13.226], [-3.62, 4.785, 13.361], [-0.414, 7.252, 13.36], [-0.009, 10.038, 13.391], [-2.813, 10.368, 13.488], [-1.204, 1.674, 13.456], [-6.395, 5.242, 13.523], [2.374, 6.8, 13.511], [-2.018, 6.011, 14.909], [-4.455, 9.12, 14.977], [0.428, 2.908, 14.975], [-5.198, 3.6, 14.986], [1.179, 8.455, 14.953], [2.022, 3.972, 16.598], [-0.407, 7.237, 16.494], [-2.856, 10.441, 16.502], [-1.198, 1.639, 16.49], [-3.61, 4.799, 16.543], [2.402, 6.836, 16.502], [-0.004, 10.033, 16.56], [-6.422, 5.224, 16.537], [-0.83, 4.446, 16.533], [-3.202, 7.567, 16.536], [3.974, 8.073, 18.112], [-2.405, 3.197, 18.136], [-4.788, 6.374, 18.162], [0.811, 5.613, 18.048], [-1.642, 8.85, 18.062], [2.363, 6.823, 19.653], [-0.033, 10.036, 19.668], [-6.455, 5.232, 19.715], [-0.784, 4.422, 19.633], [-3.152, 7.601, 19.7], [-1.291, 1.569, 19.794], [-3.524, 4.834, 19.755], [1.966, 3.984, 19.656], [-0.389, 7.243, 19.5], [-2.813, 10.472, 19.632]]}}], "notes_on_the_results": {"notes": ["at hole barriers under 0.02 eV the Fermi level is inside r²SCAN's own valence band, whose holes may hold the barrier up", "the search could add or remove atoms at the chemical potentials given, as if from a reservoir, and the interface energy includes what that gained; had the two crystals been their only source, with pure elements left over, the same cells would give 1.33 J/m², or less if those elements reacted in turn"]}, "run_times": ["structure search with the learned potential PET-MAD, 4 runs (118 to 194 atoms): 649 to 855 s each on 16 vCPUs (AMD EPYC).", "r²SCAN relaxation in our DFT code, 4 runs (118 to 194 atoms): 74 to 220 s each on 16 vCPUs (AMD EPYC, Intel Xeon).", "r²SCAN single point in our DFT code (118 atoms): 432 s on 16 vCPUs (AMD EPYC).", "r²SCAN single point in our DFT code, 2 runs (175 to 194 atoms): 131 to 134 s each on 60 vCPUs (AMD EPYC).", "r²SCAN single point in our DFT code (141 atoms): 261 s on 16 vCPUs (Intel Xeon)."]}